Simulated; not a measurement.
{"film": "amorphous Ga–Zn oxide (Ga:Zn = 1:1)", "defect": "one added H", "method": "Plane-wave PAW DFT in VASP 6.6.1, with the potentials In_d, Ga_d_GW, Zn, O and H, at 450 eV, in a periodic amorphous cell of about 72 metal atoms, made self-consistent at the one k-point (¼, ¼, ¼). Each run begins with a rough one in PBEsol, which in a charged cell gives a BRMIX warning, as it starts from neutral atoms. Every run is a single point at a structure that r²SCAN relaxed in our DFT code, in a cell that a learned potential had quenched. A defect's structure is a minimum from a search about one site. It needn't be the lowest there, nor its charge the stable one. The cell has one defect for about 100 O, and a uniform background cancels any charge. Its O are matched to the perfect film's by the least movement, which also names any vacant site, and a distance from the defect is from the nearest of that site and its H. r²SCAN and LAK are meta-GGAs, and HSE06 is a screened hybrid. A shift is a core electron's binding energy, as XPS sees it, less its element's mean in the perfect cell. An initial-state shift has no hole, and is that of the depth of r²SCAN's 1s level, for the metals too. A shift with the hole comes from the cost in total energy of taking an electron from one atom's O 1s, In 3d, Ga 2p or Zn 2p shell and out of the cell, while the valence electrons relax, without spin, and the atoms and the other core electrons are held. That cost less the 1s level's depth is set against its mean over eight O, or two atoms of that metal, drawn at random from the perfect cell, and the difference is added to the initial-state shift. A defect's cell is aligned with the perfect one on the levels of the half of the atoms that lie furthest from the defect. The atoms described are any hydroxyl's O, the nearest metal to any H on metal and, where electrons are trapped, the nearby metal or pair of metals whose spheres gain most s electrons in r²SCAN. Beside an H, those must also match the metals that hold the electrons in our DFT code. If that leaves no O or no metal, the most changed one is added, which is that within 4 Å whose 1s level the defect moves most, up or down. In, Ga and Zn count as bonded to O within 2.65, 2.35 and 2.5 Å, and to H within 2.45, 2.2 and 2.25, and H to O within 1.3.", "film's_making": "The film is modelled by 8 cubic, periodic and stoichiometric cells of 162 atoms, with no surface and no hydrogen of their own. A learned potential cooled each from a melt, at 10 K/ps from 1,900 to 700 K, at no pressure. r²SCAN relaxed the cells to zero pressure, though a cube keeps a shear stress of about 1 GPa, and aged them: it put a vacancy (neutral, and +2) or a proton at each O, or a hydride beside each metal atom, relaxed, undid that and relaxed again, and kept any form that was over 0.04 eV lower with no O–O or metal–metal bond. A wider search can still find lower ones. A sputtered or ALD film isn't made so, and its structure may differ.", "known_errors": "An initial-state shift can have the wrong sign beside a defect: in our first 450 or so defects, r²SCAN's hole added 0.4 to 1.0 eV at a hydroxyl, and took 0.3 to 1.0 eV from a metal with trapped electrons, 0.2 ± 0.1 from a hydride's metal and 0.1 ± 0.2 from an O beside a vacancy. Beside a charged defect that was alone, with no free carriers, the shifts would be roughly 0.2 eV higher for each positive charge and lower for each negative one, which can be 100% of them, and that isn't added. The few drawn atoms leave the zero of the shifts with a hole unsure by about 0.04 eV, or 8% of a shift of 0.5 eV. In five defects' cells, a cutoff of 600 eV or four k-points moved r²SCAN's shifts by at most 0.01 eV, or 2% of their mean size. Between gases, such shifts were within about 5% of those of PySCF with all electrons, though each metal had only two or three gases. No larger cell was tried, and no second code has repeated a film.", "lab_check": "Against hydroxyls' measured O 1s shifts in eight crystalline hydroxides and oxyhydroxides, r²SCAN's were 14% (0.16 eV) off on average, mostly too small, which passes our bar of 25%. LAK's and HSE06's were 12% off. In amorphous InGaZnO₄, ZnGa₂O₄ and ZnAl₂O₄, seven separations of O 1s from a metal's line, less the same in that metal's own oxide, were 92% (0.23 eV) off in r²SCAN, which misses that bar, though the sources themselves scatter by 0.1 to 0.3 eV. The shifts of metal–metal bonds in GaSe and InSe had the right sign and were 33% too small, but are too few for a test. No shift at a vacancy or a hydride was checked.", "series": "XPS shifts: added H atoms in amorphous Ga–Zn oxide (Ga:Zn = 1:1)", "cell": {"name": "cell 5, site 148", "atoms_with_no_defect": "Ga36 Zn36 O90", "side_Å": 12.7, "film's_density_g/cm³": 5.17}, "charge": "−1", "hydrogen_is": "H on metal", "atoms_within_4_Å_of_the_defect_or_described_below,_by_their_numbers_in_this_cell,_xyz_in_Å": "H 162: 0.00 0.00 0.00; Zn 48: -0.87 1.32 0.48; Zn 43: -0.38 -0.80 -1.48; O 105: 0.57 0.34 -2.76; O 134: 0.22 -1.48 2.43; O 136: -1.53 -2.46 0.25; O 148: -0.75 1.29 2.50; O 161: -2.83 0.97 0.55; O 96: -2.19 -0.52 -2.08; O 84: 2.41 1.81 -0.59; O 133: -0.49 3.01 -0.41; Zn 56: 1.92 -2.04 1.47; O 147: 3.12 -0.66 0.46; Ga 16: 2.82 1.20 1.11; Ga 31: 0.49 0.15 3.23; Ga 22: 1.99 1.28 -2.27; Ga 11: -1.42 -2.28 2.05; O 158: 0.57 -2.39 -2.36; Ga 27: -3.46 0.15 -0.99; O 83: 2.28 0.37 2.82; Zn 67: 1.36 3.40 -0.16; O 119: 1.24 -3.47 0.44; O 78: 1.90 2.92 1.70", "about_this_form": ["This form came from a search for H on metal, which usually isn't the lowest at this charge: in r²SCAN a hydroxyl beside a metal–metal bond is often lower."], "atoms": [{"line": "O 1s of atom 105", "is": "the most changed O within 4 Å", "neighbours_(and_how_many_O_each_metal_has)": "Ga at 1.77 Å (4 O), Zn at 1.97 Å (3 O), Zn at 2.01 Å (5 O)", "from_the_defect_Å": 2.84, "in_the_perfect_film": "Ga at 1.84 Å (4 O), Zn at 1.95 Å (4 O), Zn at 1.95 Å (4 O)", "moved_from_there_Å": 1.95, "initial-state_shift_in_r²SCAN_eV": -1.31, "of_which_the_change_from_the_perfect_film_eV": -0.96, "shift_with_the_hole_eV": {"r²SCAN": -1.37, "LAK": -1.41, "HSE06": -1.42}}, {"line": "Zn 2p of atom 48", "is": "the nearest metal to an H on metal", "neighbours": "O at 1.96, 2.00 and 2.02 Å; H at 1.65 Å; nearest metal Zn at 2.93 Å", "from_the_defect_Å": 1.65, "in_the_perfect_film": "O at 1.95, 1.96, 2.00 and 2.05 Å; nearest metal Zn at 3.04 Å", "moved_from_there_Å": 0.22, "initial-state_shift_in_r²SCAN_eV": 0.36, "of_which_the_change_from_the_perfect_film_eV": 0.51, "shift_with_the_hole_eV": {"r²SCAN": 0.11, "LAK": 0.09, "HSE06": 0.08}}], "other_atoms_within_4_Å": {"columns": "the atom (and its neighbours), its distance from the defect in Å, its initial-state shift in r²SCAN, and the change in that from the perfect film, in eV", "rows": ["Zn 43 (3 O and 1 H, was 4 O) 1.72 -0.27 0.09", "O 134 (Ga2Zn) 2.85 0.06 -0.03", "O 136 (Ga2, was Ga2Zn) 2.90 -0.60 -0.72", "O 148 (Ga2Zn) 2.91 0.23 0.00", "O 161 (Ga2Zn) 3.04 0.19 -0.01", "O 96 (GaZn2) 3.06 -0.65 -0.04", "O 84 (Ga2Zn) 3.08 -0.37 0.16", "O 133 (GaZn2) 3.08 -0.36 0.14", "Zn 56 (4 O) 3.16 -0.10 0.02", "O 147 (Ga2Zn2) 3.23 0.41 0.05", "Ga 16 (5 O) 3.26 0.16 0.15", "Ga 31 (4 O) 3.27 0.26 0.01", "Ga 22 (4 O) 3.28 -0.63 -0.53", "Ga 11 (4 O) 3.37 -0.17 -0.17", "O 158 (GaZn3) 3.41 -0.17 -0.35", "Ga 27 (4 O) 3.61 -0.37 -0.04", "O 83 (Ga3) 3.65 0.42 0.03", "Zn 67 (4 O) 3.67 -0.19 -0.01", "O 119 (GaZn2) 3.71 -0.60 -0.18", "O 78 (Ga2Zn2, was Ga2Zn) 3.88 -0.23 0.09"]}, "initial-state_shifts_in_r²SCAN_of_the_cell's_90_O": {"mean_change_from_the_perfect_film_of_the_13_within_4_Å_eV": -0.14, "greatest_eV": {"here": 1.29, "at_the_same_sites_in_the_perfect_film": 1.25}, "number_over_+0.8_eV": {"here": 1, "at_the_same_sites_in_the_perfect_film": 1}}, "rough_addition_to_the_shifts_beside_the_defect_if_it_were_alone,_with_no_background_or_free_carriers,_as_a_point_charge_in_the_film's_calculated_static_permittivity_eV": -0.24, "mean_seconds_for_one_hole_on_16_vCPUs,_with_the_last_two_starting_from_r²SCAN's_orbitals": {"the start in PBEsol": 229, "r²SCAN": 226, "LAK": 288, "HSE06": 2541}, "run_times": ["r²SCAN ground state, with core levels and field gradients, in VASP, 2 runs (162 to 163 atoms): 604 to 818 s each on 16 vCPUs (AMD EPYC).", "single points with a core hole in r²SCAN, then LAK, then HSE06, in VASP, 2 runs (163 atoms): 2,371 to 4,200 s each on 16 vCPUs (AMD EPYC).", "LAK ground state, with core levels and field gradients, in VASP (163 atoms): 455 s on 16 vCPUs (Intel Xeon).", "HSE06 ground state, with core levels and field gradients, in VASP (163 atoms): 2,881 s on 16 vCPUs (AMD EPYC)."]}